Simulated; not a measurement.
{"formula": "In5S7", "space_group": "C2/m", "property": "electric field gradients and quadrupole couplings", "method": {"name": "r²SCAN", "program": "dft", "known_error": "In our tests on 74 crystals, 83 quadrupole couplings of various elements lay typically 10% from the measured ones, and within 25% four times in five, though small ones can be far off."}, "notes": ["The gradients are for atoms at rest. Vzz is the tensor's principal value of largest size. A coupling is the size of eQVzz/h, for the isotope's tabulated quadrupole moment Q (Stone, IAEA, INDC(NDS)-0833, 2021). A site's number counts its element's sites in the structure's order.", "Spin–orbit coupling is left out, which can move the gradients at and beside In. In our tests it moved some heavy elements' by next to nothing, and Bi's in Bi₂Se₃ by over half."], "caution": "Some of these results are doubtful; see the notes after them.", "values": {"sites": {"In1": {"Vzz_1e21_V_per_m2": -21.1, "asymmetry": 0.06, "Vzz_axis": "towards a neighbouring S", "isotope": "115In", "quadrupole_coupling_size_MHz": 393, "highest_NQR_line_MHz": 65.6}, "In2": {"Vzz_1e21_V_per_m2": -2.1, "asymmetry": 0.95, "Vzz_axis": "along b", "isotope": "115In", "quadrupole_coupling_size_MHz": 39.2, "highest_NQR_line_MHz": 6.02}, "In3": {"Vzz_1e21_V_per_m2": 11.7, "asymmetry": 0.05, "Vzz_axis": "towards a neighbouring S", "isotope": "115In", "quadrupole_coupling_size_MHz": 218, "highest_NQR_line_MHz": 36.4}, "S1": {"Vzz_1e21_V_per_m2": -16.2, "asymmetry": 0.29, "isotope": "33S", "quadrupole_coupling_size_MHz": 27.2, "highest_NQR_line_MHz": 13.8}, "S2": {"Vzz_1e21_V_per_m2": 5.67, "asymmetry": 0.84, "isotope": "33S", "quadrupole_coupling_size_MHz": 9.52, "highest_NQR_line_MHz": 5.29}, "S3": {"Vzz_1e21_V_per_m2": 4.31, "asymmetry": 0.26, "isotope": "33S", "quadrupole_coupling_size_MHz": 7.24, "highest_NQR_line_MHz": 3.66}, "S4": {"Vzz_1e21_V_per_m2": -3.79, "asymmetry": 0.22, "isotope": "33S", "quadrupole_coupling_size_MHz": 6.36, "highest_NQR_line_MHz": 3.21}}}, "structure": {"cell": {"a": 12.729, "b": 3.791, "c": 11.474, "beta": 97.62}, "sites": [["In", "2a", 0, 0, 0], ["In", "4i", 0.3013, 0, 0.1511], ["In", "4i", 0.375, 0, 0.5621], ["S", "2c", 0, 0, 0.5], ["S", "4i", 0.0629, 0, 0.8041], ["S", "4i", 0.2409, 0, 0.3604], ["S", "4i", 0.3467, 0, 0.93]], "relaxed_in": "r²SCAN", "starting_structure": "a calculated one from the Alexandria database"}, "ground_state": {"method": "r²SCAN", "program": "dft", "energy_above_hull_meV_per_atom": 84, "magnetic_order": "none"}, "notes_on_the_results": {"notes": ["By Löwdin's projections, In1's p orbital along the axis of Vzz holds 0.56 electrons, and the two across it 0.47 each on average; In2's p orbital along the axis of Vzz holds 0.51 electrons, and the two across it 0.50 each on average; In3's p orbital along the axis of Vzz holds 0.41 electrons, and the two across it 0.49 each on average. These counts move charge from anions to cations, so they compare only between sites with like neighbours, and to about 0.03 electron. In our tests an imbalance of under 0.2 electron followed the gradient poorly.", "At S1, S2, S3 and S4, a coarser mesh of k-points may change the gradient by up to a quarter, or by 0.04 × 10²¹ V/m² where it is small.", "Where the asymmetry is near 1, Vzz's sign and axis say little."]}, "run_times": {"this_property": ["r²SCAN single point with electric field gradients, 2 runs (12 atoms): 9 s (400 k-points) and 18 s (750 k-points) on 16 vCPUs (AMD EPYC).", "r²SCAN single point (12 atoms, 400 k-points): 15 s on 16 vCPUs (AMD EPYC).", "Together these used 11 vCPU-minutes."]}}